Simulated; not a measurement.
{"formula": "Y5Co2Zn", "space_group": "I4/mcm", "property": "Bader charges", "method": {"name": "r²SCAN, with Bader's analysis of the density", "program": "our DFT code", "known_error": "In our tests on over 100 crystals, our DFT code's and VASP's mean charges of an element differed by 0.01 e in the median, and by about 0.3 e at most, in perchlorates, where our DFT code's match a calculation with all the electrons."}, "notes": ["A Bader charge is not an oxidation state: in a salt it's usually smaller, and in an alloy it also counts how the atoms share the space.", "Our own script averages the atoms' charges, and gives any maximum of the density on a bond between two like atoms of a non-metal or metalloid to those atoms.", "Electrons between the atoms, as in an electride, count as an atom's unless the density has a maximum there.", "The remaining notes are on the crystal's structure and ground state.", "r²SCAN puts the magnetic metals Cr, Fe and Co too low in energy beside many of their compounds, so one that has been made can seem unstable, most of all where that element is among its competing phases.", "r²SCAN can give a metal moments that are too large, or that the real one lacks, and can choose the wrong order."], "caution": "The crystal's structure or ground state is in some doubt; see the notes after the results.", "structure": {"cell": {"a": 7.521, "c": 13.599}, "sites": [["Y", "4c", 0, 0, 0], ["Y", "16l", 0.1696, 0.6696, 0.1397], ["Co", "8h", 0.3937, 0.8937, 0], ["Zn", "4a", 0, 0, 0.25]], "relaxed_in": "r²SCAN", "starting_structure": "a calculated one from the Alexandria database"}, "values": {"mean_charges_e": {"Y": 1.27, "Co": -2.02, "Zn": -2.34}, "mean_basin_volumes_Å3": {"Y": 19.9, "Co": 27.7, "Zn": 37.6}}, "ground_state": {"method": "r²SCAN", "program": "our DFT code", "energy_above_hull_meV_per_atom": 50, "magnetic_order": "antiferromagnetic"}, "notes_on_the_results": {"notes": ["The remaining notes are on the crystal's structure and ground state.", "Against the structure on which the magnetic orders were first compared, the lowest one's relaxation strains the crystal by up to 4.6% and shifts atoms by up to 0.15 Å."]}, "run_times": {"this_property": ["Our DFT code, r²SCAN single point with Bader charges (16 atoms, 245 k-points, spin-polarised): 78 s on 16 vCPUs (AMD EPYC)."]}}